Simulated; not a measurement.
{"formula": "SrCa2Te3", "space_group": "Immm", "property": "point defect", "of": {"defect": "interstitial Ca"}, "method": {"name": "r²SCAN+rVV10 supercell at one k-point, searched from several starting structures in PBEsol, corrected for its size, and set against HSE06's band edges", "program": "VASP 6.6.1, with our DFT code for the band edges and the permittivity, and pydefect 0.10.1 for the correction"}, "notes": ["Charges from +2 to 0 were calculated, in a supercell of 48 atoms whose images lie 11.2 Å apart. There, at one mean-value k-point, away from Γ, VASP relaxed six defect structures with PBEsol, and then, with r²SCAN+rVV10, the best at each charge that the defect held. A relaxation stops, often at its first step in the second functional, once it is predicted to gain under 4 meV more in the first or 8 meV in the second, and that gain is counted. One that runs out of steps may have up to 50 meV left. The size correction (after Kumagai and Oba) uses a static permittivity of 11.0 to 11.6 by axis.", "Only its likeliest places were calculated, so a lower one may have been missed. Only the nearest neighbours are listed, so longer bonds may be left out.", "The remaining notes are on the crystal's structure and ground state.", "The gap in r²SCAN+rVV10 is typically 20 to 30% too narrow, by our tests.", "With spin–orbit coupling a gap in r²SCAN+rVV10 is usually too narrow, so it needn't be nearer the real one than the gap without."], "caution": "Some of these results are doubtful; see the notes after them.", "structure": {"cell": {"a": 4.561, "b": 6.472, "c": 13.688}, "sites": [["Sr", "2a", 0, 0, 0], ["Ca", "4i", 0, 0, 0.3345], ["Te", "2d", 0.5, 0, 0.5], ["Te", "4j", 0.5, 0, 0.1738]], "relaxed_in": "r²SCAN+rVV10", "starting_structure": "a calculated one from the Alexandria database"}, "values": {"host_band_gap_eV": 2.33, "stable_charges": [2, 1, 0], "further_charges_may_be_stable": true, "transition_levels": [{"charges": "+2/+1", "above_valence_band_eV": 2.18, "below_conduction_band_eV": 0.15, "kind": "shallow donor"}, {"charges": "+1/0", "above_valence_band_eV": 2.29, "below_conduction_band_eV": 0.04, "kind": "shallow donor"}], "formation_energy_with_fermi_level_at_valence_band_top_eV": {"+2": -0.95, "+1": 1.23, "0": 3.52}, "formation_energy_with_fermi_level_in_mid_gap_eV": 1.38, "growth_for_these_energies": {"favours_the_defect": "most", "chemical_potentials_from_elements_at_0_K_eV": {"Ca": 0.0}, "in_equilibrium_with": ["the phases into which the crystal would decompose, in its place", "elemental Ca"]}, "opposite_growth": {"chemical_potentials_from_elements_at_0_K_eV": {"Ca": -3.85}, "in_equilibrium_with": ["the phases into which the crystal would decompose, in its place", "elemental Te", "solid CaTe from the Materials Project"], "adds_to_formation_energy_eV": 3.85}}, "ground_state": {"method": "r²SCAN+rVV10", "program": "our DFT code", "energy_above_hull_meV_per_atom": 11, "magnetic_order": "none"}, "notes_on_the_results": {"notes": ["Aligned by the mean electrostatic potential, HSE06's valence-band top lies 0.24 eV below r²SCAN+rVV10's, and its conduction-band bottom 0.16 eV above r²SCAN+rVV10's, whose gap is 1.92 eV with the supercell's settings. These values leave out spin–orbit coupling, which narrows the ground state's gap by 0.27 eV. Unless it is said below, a deep level stays put while those edges move, so its depth changes by that edge's shift.", "The level (+2/+1) is shallow: no deeper state of its electron was found by a search that began in PBEsol, and a hydrogen-like model with a calculated band mass of 0.36 free-electron masses binds it by roughly 0.15 eV. The level (+1/0) is shallow: no deeper state of its electron was found by a search that began in PBEsol, and a hydrogen-like model with a calculated band mass of 0.36 free-electron masses binds it by roughly 0.039 eV.", "At a charge of +2, it has 4 Te at 2.84 to 2.87 Å, 3 Ca at 3.25 to 3.29 Å and 1 Sr at 3.27 Å.", "These energies put the crystal 11 meV per atom above its competing phases of other formulas, which is within the functional's error, so it is taken as level with them, which narrows the chemical potentials' range or fixes them.", "No run was made at a negative charge, since the search stops where PBEsol shows no level of the defect's own for more electrons, so such a state isn't ruled out.", "With the Fermi level less than 0.48 eV above the valence-band top its energy is below zero, so it would form until it had pushed the Fermi level back."], "on_the_method": {"known_error": "This sort of defect wasn't checked systematically, but donors' levels deeper than 0.1 eV were 0.4 eV from measured ones on average, and anion vacancies' 0.6 eV; formation energies were 0.5 eV off for Schottky and Frenkel pairs, nearly all in halides, and a like calculation of neutral oxygen vacancies was 0.8 eV off."}}, "run_times": {"this_property": ["Our DFT code, r²SCAN single point, 2 runs (6 atoms): 6 s (48 k-points) and 11 s (192 k-points) on 4 vCPUs (AMD EPYC).", "Our DFT code, r²SCAN single point with band energies, 3 runs (6 atoms, 48 k-points): from 11 s (bands at 18 k-points) to 15 s (bands at 38 k-points) on 4 vCPUs (AMD EPYC), summing to 39 s.", "Our DFT code, HSE06 single point with band energies (6 atoms, 48 k-points, bands at 2 k-points): 47 s on 16 vCPUs (Intel Xeon).", "Our DFT code, r²SCAN single point with band energies (6 atoms, 135 k-points, bands at 4 k-points): 7 s on 4 vCPUs (Intel Xeon).", "Our DFT code, r²SCAN DFPT Γ-point phonons, permittivity and Born charges with their ground state (6 atoms, 72 k-points, further k-points of its own for the field's response): 32 s on 16 vCPUs (Intel Xeon).", "pydefect, finite-size charge corrections, 5 runs: 1 to 3 s each on 4 vCPUs (AMD EPYC), summing to 10 s.", "Its runs, timed or not, include those on the perfect crystal, and any on an element, but not those behind its hull of competing phases."]}}